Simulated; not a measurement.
{"formula": "La3Zn3Ge2SbO14", "space_group": "P321", "property": "Pockels effect", "method": {"name": "r²SCAN perturbation theory for χ⁽²⁾, the Raman tensors, the Born charges and the vibrations at Γ, in a clamped cell at 0 K and at low optical frequency", "program": "The DFT code, with our own scripts for combining those by Veithen, Gonze and Ghosez's formula", "known_error": "In our tests of χ⁽²⁾, from which the electrons' part follows, on 17 crystals with gaps over 1.5 eV in r²SCAN, a main entry was typically 15% from the one measured with infrared light and at worst 3 times it, in NaNO₂, and small entries were far rougher."}, "notes": ["The electrons' response keeps r²SCAN's own gap, which is about 3.6 eV on its k-mesh, though a mesh can miss the band edges. The electrons' part of r doesn't rest on the vibrations, and is given for its own best directions.", "r²SCAN can make the gap of an oxide of Zn far too narrow and the electrons' response too large, as in our tests it made ZnO's d₃₃ three times what Zu et al. (arXiv:2304.14532) measured.", "The values leave out spin–orbit coupling.", "The remaining notes are on the crystal's structure and ground state.", "The gap in r²SCAN is typically 20 to 30% too narrow, by our tests."], "structure": {"cell": {"a": 8.328, "c": 5.238}, "sites": [["La", "3e", 0.4214, 0, 0], ["Zn", "3f", 0.7633, 0, 0.5], ["Ge", "2d", "1/3", "2/3", 0.5501], ["Sb", "1a", 0, 0, 0], ["O", "2d", "1/3", "2/3", 0.2169], ["O", "6g", 0.0837, 0.2238, 0.2192], ["O", "6g", 0.1516, 0.681, 0.6993]], "relaxed_in": "r²SCAN", "starting_structure": "a calculated one from the Materials Project"}, "values": {"largest_r_pm_per_V": null, "largest_n3r_pm_per_V": null, "largest_n3r_over_the_permittivity_along_the_field_pm_per_V": null, "largest_electrons_part_pm_per_V": 0.78, "refractive_indices_for_light_polarised": {"across c": 1.927, "along c": 1.939}}, "ground_state": {"method": "r²SCAN", "program": "dft", "energy_above_hull_meV_per_atom": 3, "magnetic_order": "none"}, "notes_on_the_results": {"notes": ["No r is given. A vibration at Γ is imaginary, at 57i cm⁻¹, so in r²SCAN the crystal would distort, unless zero-point motion or heat holds it. The ions' response is given only at a minimum. That vibration's kinetic energy is 72% O and 24% La. Moving the atoms along the vibration at 57i cm⁻¹ would lower the space group to P3."]}, "run_times": {"this_property": ["r²SCAN DFPT Raman tensors and χ⁽²⁾ with their ground state (23 atoms, 12 k-points, 45-point k-mesh for the density and further k-points of its own for the field's response): 2.3 min on 16 vCPUs (Intel Xeon).", "r²SCAN DFPT Γ-point phonons, permittivity and Born charges with their ground state (23 atoms, 36 k-points, further k-points of its own for the field's response): 54 s on 16 vCPUs (AMD EPYC).", "Together these used 51 vCPU-minutes."]}}